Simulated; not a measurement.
{"material": "amorphous Al₀.₉Zn₀.₁O₁.₂₄N₀.₁₄ on 4H-SiC", "family": "amorphous insulators on GaN and silicon carbide", "design": {"channel": "4H-SiC", "host": "Al", "guest": "Zn", "share": 0.1, "nitrogen": 0.1}, "what": "one cell of amorphous Al₀.₉Zn₀.₁O₁.₂₄N₀.₁₄", "formula": "Al47Zn5N7O65", "method": "Quenched from the melt with the learned potential PET-MAD, which also gave the vibrations, and relaxed with its cell in r²SCAN (our DFT code). The gap with vibrations is from one snapshot, so its difference from the gap at rest is noisy. A gap is at Γ. It passes over one filled level for every 20 anions, and up to as many empty ones that are spread over fewer than ten atoms. The optical permittivity is from r²SCAN in VASP.", "check_against_measurements": {"summary": "Barriers for holes were compared with 18 photoemission values from three groups, mostly of simple oxides on GaN. A change of insulator within one group's values was 0.63 eV off, against 1.03 eV for predicting no change, but among the metal oxides alone it was hardly better than predicting no change. Barriers for electrons failed the same check (1.6 eV off, no better than no change), and oxynitrides, the interface's own dipole and the other properties are unchecked.", "properties": {"barrier for holes": {"bar": "missed, with an error in a change of 0.63 eV, where 0.5 was allowed and predicting no change gives 1.03", "least_change_taken_as_resolved": "0.65 eV"}}, "failed": {"barrier for electrons": "an error in a change of 1.63 eV, against a bar of 0.50 and 1.60 for predicting no change"}}, "known_limit": "Against 12 measured cases on GaN and SiC, ten of this method's conduction edges were within about 0.8 eV, as often high as low. MgO's was about 3 eV too low, and that of an oxide of Al and Ti 1.5 eV too high. So a change in the barrier for electrons between insulators was no better than predicting none.", "caveats": ["By our own rule, a cell is partly crystallised if its cations' strongest Bragg peak is over half a perfect crystal's. Glassy ones have 0.15 to 0.4 of it, and some lie between.", "The hybrid's gaps of these glasses can miss those of real films by about 2 eV either way. Silica's is 9.9 eV against a measured 8.9 (Afanas'ev and Stesmans, 2000), and MgO's barriers on GaN are 2.3 eV for holes and 0.1 for electrons, against a measured 1.2 and 2.8 (Supardan and colleagues, 2019)."], "quench_ps": 14.7, "partly_crystallised": false, "gap_ev": {"r2scan": 3.389, "hse06": 4.359, "dielectric_dependent_pbe0": 5.883, "dielectric_dependent_pbe0_with_vibrations": 5.731}, "cations": {"Al": {"anions_around": 4.404, "median_bond_angstrom": 1.809}, "Zn": {"anions_around": 4.0, "median_bond_angstrom": 2.05}}, "largest_force_left_ev_angstrom": 0.047, "structure_from_learned_potential": {"lattice_angstrom": [[11.236, 0.0, 0.0], [0.0, 11.236, 0.0], [0.0, 0.0, 11.236]], "sites_fractional": [["O", 0.8288, 0.5389, 0.476], ["O", 0.9241, 0.419, 0.6875], ["O", 0.2652, 0.4904, 0.1305], ["O", 0.6602, 0.0107, 0.1591], ["Al", 0.5718, 0.6808, 0.3886], ["O", 0.829, 0.6102, 0.0963], ["Al", 0.0915, 0.3309, 0.0082], ["O", 0.455, 0.0519, 0.3029], ["Al", 0.6013, 0.428, 0.977], ["O", 0.4644, 0.3575, 0.9772], ["O", 0.8413, 0.4197, 0.291], ["O", 0.6561, 0.9513, 0.8984], ["Al", 0.7988, 0.4747, 0.7712], ["N", 0.3389, 0.7616, 0.6873], ["Al", 0.7361, 0.9399, 0.0299], ["O", 0.4353, 0.9535, 0.7845], ["Al", 0.0421, 0.4729, 0.8072], ["Al", 0.1068, 0.5754, 0.5706], ["Al", 0.133, 0.9766, 0.4509], ["Al", 0.3697, 0.3712, 0.1102], ["Al", 0.9435, 0.5378, 0.0157], ["Zn", 0.2472, 0.2305, 0.4385], ["Al", 0.9172, 0.4132, 0.5312], ["Al", 0.1417, 0.448, 0.3223], ["O", 0.6493, 0.801, 0.0936], ["Al", 0.3541, 0.5737, 0.4699], ["Al", 0.1561, 0.1651, 0.2196], ["O", 0.4157, 0.6694, 0.3512], ["Al", 0.9255, 0.5553, 0.3422], ["O", 0.7967, 0.2134, 0.23], ["O", 0.975, 0.032, 0.4729], ["Al", 0.2448, 0.8065, 0.5643], ["O", 0.9321, 0.381, 0.0487], ["O", 0.9953, 0.8278, 0.8137], ["Zn", 0.6174, 0.1457, 0.5645], ["O", 0.9543, 0.1339, 0.7172], ["Al", 0.0008, 0.8391, 0.9619], ["Al", 0.321, 0.5886, 0.7207], ["O", 0.5456, 0.9381, 0.5489], ["O", 0.0509, 0.5398, 0.2225], ["O", 0.43, 0.9181, 0.1185], ["O", 0.9815, 0.6651, 0.6096], ["Al", 0.4949, 0.2027, 0.3381], ["Al", 0.4489, 0.9348, 0.4101], ["N", 0.2602, 0.7139, 0.1692], ["O", 0.8985, 0.7142, 0.3054], ["O", 0.1714, 0.0989, 0.3601], ["O", 0.048, 0.1944, 0.1024], ["O", 0.4322, 0.2386, 0.1928], ["O", 0.1128, 0.8869, 0.5949], ["O", 0.6834, 0.4014, 0.1103], ["Al", 0.5222, 0.6645, 0.8676], ["Al", 0.8177, 0.6677, 0.5689], ["O", 0.2108, 0.1331, 0.8575], ["O", 0.619, 0.151, 0.7908], ["N", 0.5227, 0.5529, 0.5052], ["O", 0.9037, 0.54, 0.8662], ["O", 0.6443, 0.6141, 0.2555], ["N", 0.393, 0.7214, 0.9336], ["Al", 0.5303, 0.3899, 0.4973], ["O", 0.6535, 0.1544, 0.3837], ["Al", 0.3359, 0.8039, 0.0592], ["Al", 0.1004, 0.1959, 0.7516], ["Al", 0.8946, 0.1213, 0.5715], ["O", 0.7715, 0.9419, 0.3839], ["Al", 0.947, 0.0734, 0.084], ["Zn", 0.3249, 0.3129, 0.6273], ["N", 0.4196, 0.2655, 0.4709], ["Al", 0.9109, 0.7342, 0.1541], ["O", 0.6149, 0.3188, 0.6113], ["O", 0.5518, 0.8385, 0.3346], ["O", 0.6186, 0.3668, 0.3619], ["O", 0.073, 0.8733, 0.3438], ["N", 0.0467, 0.4741, 0.4537], ["O", 0.2519, 0.297, 0.0191], ["O", 0.2488, 0.0763, 0.1253], ["Al", 0.7616, 0.2895, 0.368], ["O", 0.468, 0.4794, 0.1874], ["Al", 0.4843, 0.8556, 0.6718], ["Al", 0.5716, 0.2965, 0.76], ["Al", 0.5846, 0.6155, 0.6426], ["Al", 0.3511, 0.2366, 0.9094], ["O", 0.2167, 0.6658, 0.5031], ["O", 0.4774, 0.5531, 0.7603], ["O", 0.071, 0.321, 0.8479], ["Al", 0.9282, 0.9262, 0.3553], ["Al", 0.3507, 0.5823, 0.2334], ["O", 0.8263, 0.076, 0.9871], ["Al", 0.6786, 0.6523, 0.1032], ["O", 0.3135, 0.4857, 0.5998], ["O", 0.6127, 0.5868, 0.9745], ["Al", 0.7501, 0.0642, 0.2759], ["O", 0.7335, 0.5827, 0.6831], ["O", 0.5795, 0.7495, 0.7365], ["O", 0.1735, 0.3048, 0.28], ["Al", 0.1924, 0.0369, 0.981], ["Al", 0.9879, 0.816, 0.6631], ["O", 0.0501, 0.9803, 0.0107], ["Al", 0.3345, 0.8355, 0.8357], ["O", 0.0337, 0.7047, 0.052], ["N", 0.2962, 0.9023, 0.4454], ["Al", 0.6102, 0.4621, 0.24], ["O", 0.7545, 0.0489, 0.6042], ["O", 0.2475, 0.8942, 0.9513], ["Zn", 0.7883, 0.0816, 0.8143], ["O", 0.4362, 0.1124, 0.9754], ["Al", 0.1545, 0.5991, 0.1043], ["O", 0.1735, 0.2306, 0.6173], ["Zn", 0.2311, 0.8069, 0.3071], ["O", 0.6778, 0.3904, 0.8411], ["Al", 0.565, 0.8888, 0.1901], ["O", 0.9023, 0.0148, 0.224], ["O", 0.672, 0.7342, 0.5081], ["Al", 0.8274, 0.3455, 0.1531], ["Al", 0.5346, 0.0418, 0.8706], ["O", 0.4144, 0.2769, 0.7695], ["O", 0.0975, 0.502, 0.9778], ["O", 0.8566, 0.2667, 0.4956], ["Al", 0.7174, 0.8994, 0.5285], ["O", 0.2852, 0.4956, 0.3544], ["O", 0.1544, 0.5564, 0.7317], ["O", 0.8434, 0.8294, 0.5988], ["O", 0.8666, 0.8473, 0.0515], ["Al", 0.4069, 0.0817, 0.1397]]}, "structure_after_r2scan": {"lattice_angstrom": [[11.19, -0.132, 0.048], [-0.132, 11.378, 0.207], [0.048, 0.207, 11.145]], "sites_fractional": [["O", 0.8249, 0.533, 0.4789], ["O", 0.9206, 0.4181, 0.6911], ["O", 0.2665, 0.4946, 0.125], ["O", 0.6636, 0.007, 0.1582], ["Al", 0.5731, 0.6787, 0.3853], ["O", 0.828, 0.6112, 0.0922], ["Al", 0.0914, 0.333, 0.0098], ["O", 0.4596, 0.0543, 0.3044], ["Al", 0.6001, 0.4305, 0.9765], ["O", 0.4626, 0.36, 0.9807], ["O", 0.8373, 0.4168, 0.2931], ["O", 0.6549, 0.9554, 0.8979], ["Al", 0.7973, 0.4755, 0.772], ["N", 0.3385, 0.7599, 0.6906], ["Al", 0.7387, 0.9396, 0.0287], ["O", 0.4347, 0.9529, 0.7823], ["Al", 0.0399, 0.4734, 0.8093], ["Al", 0.1041, 0.574, 0.5668], ["Al", 0.141, 0.9748, 0.4492], ["Al", 0.3673, 0.374, 0.1129], ["Al", 0.9434, 0.5379, 0.017], ["Zn", 0.2426, 0.2341, 0.4401], ["Al", 0.9126, 0.4097, 0.5347], ["Al", 0.1367, 0.446, 0.3204], ["O", 0.6467, 0.8007, 0.09], ["Al", 0.3536, 0.57, 0.4663], ["Al", 0.1604, 0.1683, 0.2162], ["O", 0.418, 0.666, 0.3452], ["Al", 0.9224, 0.5489, 0.3423], ["O", 0.7896, 0.2145, 0.2329], ["O", 0.9836, 0.0375, 0.4758], ["Al", 0.2459, 0.8028, 0.5646], ["O", 0.9316, 0.381, 0.0512], ["O", 0.9938, 0.8257, 0.8126], ["Zn", 0.6286, 0.1443, 0.5777], ["O", 0.9569, 0.1353, 0.7215], ["Al", 0.0013, 0.8416, 0.9609], ["Al", 0.3179, 0.5871, 0.7162], ["O", 0.55, 0.9339, 0.5474], ["O", 0.0471, 0.5353, 0.2168], ["O", 0.4279, 0.9212, 0.1235], ["O", 0.9813, 0.6632, 0.6053], ["Al", 0.4922, 0.2044, 0.3438], ["Al", 0.4539, 0.9327, 0.4086], ["N", 0.2558, 0.7127, 0.1713], ["O", 0.8992, 0.701, 0.3057], ["O", 0.1813, 0.0995, 0.3583], ["O", 0.0498, 0.1944, 0.0994], ["O", 0.4258, 0.2395, 0.1966], ["O", 0.1153, 0.8817, 0.5932], ["O", 0.6816, 0.4032, 0.1105], ["Al", 0.5193, 0.6662, 0.8673], ["Al", 0.8187, 0.6643, 0.5637], ["O", 0.2143, 0.1397, 0.8594], ["O", 0.6155, 0.149, 0.7775], ["N", 0.5224, 0.5509, 0.5039], ["O", 0.9024, 0.5386, 0.8664], ["O", 0.6451, 0.613, 0.2531], ["N", 0.3995, 0.7296, 0.9415], ["Al", 0.53, 0.3896, 0.4975], ["O", 0.6511, 0.1519, 0.3938], ["Al", 0.3357, 0.8072, 0.0629], ["Al", 0.101, 0.2008, 0.7555], ["Al", 0.9016, 0.1205, 0.5748], ["O", 0.7751, 0.9469, 0.3879], ["Al", 0.9502, 0.0742, 0.0781], ["Zn", 0.3266, 0.3122, 0.6281], ["N", 0.4153, 0.2695, 0.4724], ["Al", 0.9129, 0.7296, 0.155], ["O", 0.6198, 0.321, 0.6088], ["O", 0.5541, 0.8374, 0.3343], ["O", 0.6149, 0.3619, 0.3608], ["O", 0.0698, 0.8787, 0.344], ["N", 0.0434, 0.473, 0.4535], ["O", 0.251, 0.3005, 0.0219], ["O", 0.2491, 0.0762, 0.1245], ["Al", 0.7571, 0.2852, 0.3725], ["O", 0.4669, 0.4794, 0.1892], ["Al", 0.485, 0.8553, 0.674], ["Al", 0.5741, 0.2966, 0.7581], ["Al", 0.5851, 0.6189, 0.6393], ["Al", 0.3533, 0.2417, 0.9144], ["O", 0.2194, 0.6654, 0.5011], ["O", 0.4713, 0.5586, 0.7621], ["O", 0.0722, 0.3232, 0.849], ["Al", 0.9326, 0.9447, 0.3576], ["Al", 0.35, 0.5825, 0.2296], ["O", 0.8295, 0.0735, 0.9816], ["Al", 0.6786, 0.6542, 0.0982], ["O", 0.3109, 0.4847, 0.5999], ["O", 0.613, 0.5875, 0.9711], ["Al", 0.7473, 0.0653, 0.2765], ["O", 0.732, 0.5836, 0.6844], ["O", 0.5816, 0.7503, 0.7343], ["O", 0.1659, 0.3058, 0.2782], ["Al", 0.1968, 0.0362, 0.98], ["Al", 0.9877, 0.8101, 0.6615], ["O", 0.0513, 0.9818, 0.0068], ["Al", 0.3329, 0.8336, 0.8376], ["O", 0.0346, 0.7056, 0.0489], ["N", 0.299, 0.8988, 0.4424], ["Al", 0.61, 0.4626, 0.24], ["O", 0.7624, 0.0414, 0.6124], ["O", 0.2477, 0.8952, 0.9513], ["Zn", 0.789, 0.0741, 0.8081], ["O", 0.4395, 0.1153, 0.976], ["Al", 0.1544, 0.6001, 0.1006], ["O", 0.1706, 0.2349, 0.6165], ["Zn", 0.2261, 0.8017, 0.3098], ["O", 0.6756, 0.3885, 0.8425], ["Al", 0.5651, 0.8858, 0.1866], ["O", 0.9025, 0.0243, 0.2225], ["O", 0.6714, 0.7302, 0.5073], ["Al", 0.8234, 0.3464, 0.1552], ["Al", 0.5318, 0.0419, 0.869], ["O", 0.4172, 0.283, 0.7723], ["O", 0.0972, 0.5042, 0.9748], ["O", 0.856, 0.2633, 0.4993], ["Al", 0.7193, 0.8959, 0.5317], ["O", 0.2796, 0.4964, 0.3528], ["O", 0.152, 0.5573, 0.7287], ["O", 0.8443, 0.8233, 0.5967], ["O", 0.8683, 0.8478, 0.0556], ["Al", 0.4076, 0.0833, 0.1443]]}, "run_times": ["r²SCAN and HSE06 on the channel's crystal in our DFT code (8 atoms): 8 s on 16 vCPUs (Intel Xeon).", "melt, quench and vibrations of the glass with PET-MAD, 6 runs (124 atoms): 5,205 to 5,623 s each on 4 vCPUs (AMD EPYC).", "r²SCAN relaxation of the glass in our DFT code, 6 runs (124 atoms): 163 to 398 s each on 16 vCPUs (Intel Xeon).", "levels of the glass in our DFT code, once with HSE06 and twice with dielectric-dependent PBE0, 6 runs (124 atoms): 211 to 761 s each on 16 vCPUs (Intel Xeon).", "melt and quench of the insulator on the channel with PET-MAD, 10 runs (296 atoms): 1,237 to 4,308 s each on 16 vCPUs (AMD EPYC).", "r²SCAN relaxation of the stack in our DFT code, 10 runs (392 atoms): 179 to 520 s each on 16 vCPUs (Intel Xeon)."]}